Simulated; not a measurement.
{"formula": "Zr2Ni4GaAl", "space_group": "P-3m1", "property": "plasma frequency and Fermi velocity", "method": {"name": "r²SCAN", "program": "The DFT code and BoltzTraP2 26.3.1", "known_error": "In our tests on 28 metals, its plasma frequencies missed the measured ones by 13% in the median and were mostly too high, most of all in the magnets Fe and FeSn, at 1.7 and 2.6 times the measured."}, "notes": ["BoltzTraP2 interpolated the bands from 572 irreducible k-points. The sums over the Fermi surface are at 300 K, without spin–orbit coupling. The plasma frequency is Drude's, unscreened. All electrons are taken to have one mean free path λ, which isn't calculated. Correlations that make electrons heavier are left out."], "structure": {"cell": {"a": 4.067, "c": 8.053}, "sites": [["Zr", "2d", "1/3", "2/3", 0.2495], ["Ni", "2d", "1/3", "2/3", 0.583], ["Ni", "2d", "1/3", "2/3", 0.9156], ["Ga", "1a", 0, 0, 0], ["Al", "1b", 0, 0, 0.5]], "relaxed_in": "r²SCAN", "starting_structure": "a calculated one from the Open Quantum Materials Database"}, "values": {"plasma_frequency_eV": 4.44, "rms_fermi_velocity_1e5_m_per_s": 3.98, "resistivity_times_mean_free_path_1e-16_ohm_m2": 10.7, "lowest_plasma_frequency_eV": 3.74, "highest_plasma_frequency_eV": 4.76, "resistivity_times_mean_free_path_along_best_axis_1e-16_ohm_m2": 9.47, "resistivity_times_mean_free_path_along_worst_axis_1e-16_ohm_m2": 14.5}, "ground_state": {"method": "r²SCAN", "program": "dft", "energy_above_hull_meV_per_atom": 0, "magnetic_order": "none"}, "notes_on_the_results": {"notes": ["The plasma frequency is 4.76 eV in the ab plane and 3.74 along c, with a root mean square of 4.44. On their own k-mesh, these sums have 0.69 states per eV and atom at the Fermi level.", "The resistivity times λ is 9.47 × 10⁻¹⁶ Ω m² in the ab plane and 14.5 along c, with a harmonic mean of 10.7."]}, "run_times": {"this_property": ["r²SCAN single point with band energies (8 atoms, 450 k-points, bands at 98 k-points): 20 s on 4 vCPUs (AMD EPYC).", "r²SCAN single point with band energies, 4 runs (8 atoms, 450 k-points): from 12 s (bands at 320 k-points) to 17 s (bands at 572 k-points) on 16 vCPUs (AMD EPYC), summing to 56 s.", "BoltzTraP2, band interpolation and Boltzmann transport, 3 runs (8 atoms, 5 bands): from 4 s (202 irreducible k-points) to 6 s (572 irreducible k-points) on 4 vCPUs (AMD EPYC), summing to 15 s.", "Together these used 17 vCPU-minutes."]}}